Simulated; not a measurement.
{"formula": "Er2ReC2", "space_group": "Pnma", "property": "plasma frequency and Fermi velocity", "method": {"name": "r²SCAN", "program": "Our DFT code and BoltzTraP2 26.3.1", "known_error": "In our tests on 28 metals, its plasma frequencies missed the measured ones by 13% in the median and were mostly too high, most of all in the magnets Fe and FeSn, at 1.7 and 2.6 times the measured."}, "notes": ["BoltzTraP2 interpolated the bands from 1988 irreducible k-points. The sums over the Fermi surface are at 300 K, without spin–orbit coupling. The plasma frequency is Drude's, unscreened. All electrons are taken to have one mean free path λ, which isn't calculated. Correlations that make electrons heavier are left out.", "The remaining notes are on the crystal's structure and ground state.", "Er is calculated as trivalent, with its 4f electrons held in the core, so their moment and levels are left out. Its PAW file is pslibrary's, regenerated with an added f projector that was set by agreement with VASP.", "The ground state's values with spin–orbit coupling are our DFT code's without it, plus the changes that VASP finds in r²SCAN, since our DFT code can't add it with our PAW files that hold 4f electrons in the core."], "structure": {"cell": {"a": 6.504, "b": 5.042, "c": 9.755}, "sites": [["Er", "4c", 0.0343, 0.25, 0.2164], ["Er", "4c", 0.1783, 0.25, 0.5571], ["Re", "4c", 0.2189, 0.25, 0.8673], ["C", "4c", 0.3238, 0.25, 0.0505], ["C", "4c", 0.4511, 0.25, 0.7409]], "relaxed_in": "r²SCAN", "starting_structure": "a calculated one from the Materials Project"}, "values": {"plasma_frequency_eV": 2.66, "rms_fermi_velocity_1e5_m_per_s": 3.36, "resistivity_times_mean_free_path_1e-16_ohm_m2": 26.0, "lowest_plasma_frequency_eV": 2.33, "highest_plasma_frequency_eV": 2.89, "resistivity_times_mean_free_path_along_best_axis_1e-16_ohm_m2": 21.1, "resistivity_times_mean_free_path_along_worst_axis_1e-16_ohm_m2": 32.2}, "ground_state": {"method": "r²SCAN", "program": "our DFT code", "energy_above_hull_meV_per_atom": 0, "magnetic_order_without_4f_moments": "none"}, "notes_on_the_results": {"notes": ["The plasma frequency is 2.89 eV along a, 2.73 along b and 2.33 along c, with a root mean square of 2.66. On their own k-mesh, these sums have 0.38 states per eV and atom at the Fermi level.", "The resistivity times λ is 21.1 × 10⁻¹⁶ Ω m² along a, 27.0 along b and 32.2 along c, with a harmonic mean of 26.0."]}, "run_times": {"this_property": ["Our DFT code, r²SCAN single point with band energies, 10 runs (20 atoms, 144 k-points): from 15 s (bands at 54 k-points) to 64 s (bands at 994 k-points) on 16 vCPUs (AMD EPYC), summing to 5.8 min.", "BoltzTraP2, band interpolation and Boltzmann transport, 5 runs (20 atoms, 7 bands): from 3 s (54 irreducible k-points) to 23 s (1,988 irreducible k-points) on 4 vCPUs (AMD EPYC), summing to 39 s.", "Together these used 95 vCPU-minutes."]}}